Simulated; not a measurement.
{"film": "organosilicate glass (SiCOH) with CH₂ as a quarter of its bridges", "guest": "Sb", "charge": "0", "method": "Plane-wave PAW DFT in our DFT code, at Γ, in fixed periodic cells with one added atom of the guest. Many starts were proposed by a learned potential, and r²SCAN found every structure here, with a cutoff of 330 eV, coarse grids and a held total spin. Energies are single points at those structures, with a free spin and the program's search for lower electronic states, in r²SCAN, r²SCAN+rVV10 and PBEsol at 570 eV, and in HSE06 and DD-PBE0 at 510 eV. (The cutoffs are smooth, and the program's warnings quote their upper ends, 10% higher.) Another method may prefer another site, spin or path than r²SCAN's. DD-PBE0 is PBE0 with 1/ε∞ of exact exchange, here 0.44. A full shell with a wide gap was tested for a magnetic state only in r²SCAN. There is no spin–orbit coupling, and no thermal or zero-point term. A cell's highest filled and lowest empty Kohn–Sham levels are given where they lie at the guest, shifted for its images, which can put them outside the gap.", "cells": "The film is modelled by 5 periodic cells, with no surface, which were chosen from 12 for a low energy and a wide gap. Each was built from chosen groups, with no dangling bond, by Wooten, Winer and Weaire's bond switching on our own rough springs, at a chosen 1.75 g/cm³, so its chemistry is assumed, and a deposited film has more defects. The learned potential PET-MAD-S 1.6 then relaxed each, with or without a brief anneal, and kept whichever of 50 or more local disturbances lowered it, and r²SCAN+rVV10 relaxed it to zero stress. This record uses 3 of them.", "check_against_measurements": "This film and charge haven't been checked. In the method's main check, which it missed, singly charged ions' barriers in SiO₂ and As₂Se₃ were about a quarter too low. Six looser comparisons were from 56% too low to 31% too high, and four disputed or doubtful measurements were missed by factors of 2 to 9.", "known_errors": "Cells' barriers scatter by a median 21% of their mean. A missed chain leaves a barrier too high, and a missed site too low. Searched twice as hard from another seed, 11 barriers under 2.8 eV moved by a mean of 7% (37% at worst). Higher ones are usually too high: 11 moved by a mean of 12% (39% at worst), mostly downwards. The RPA, at r²SCAN's structures, differed from 113 full shells' barriers by a mean of 4%, and VASP's r²SCAN from 14 barriers by 1%. In cells four times as large, 9 barriers at charge +1 moved by a mean of 1.4%, and 3 other saddles weren't found again. Real films have rarer and deeper traps, and other defects, than a few small cells do.", "film_alone": {"atoms_in_a_cell": {"Si": 32, "C": 16, "O": 48, "H": 32}, "density_g_per_cm3": 1.85, "r²SCAN_permittivity_at_Γ_as_a_median_of_three_cells": {"static": 3.51, "optical": 2.25}, "gap_at_Γ_eV": {"r²SCAN": 5.6, "r²SCAN+rVV10": 5.43, "PBEsol": 5.04, "HSE06": 6.34, "DD-PBE0": 8.67}}, "definitions": "A cell's barrier is the highest top on the lowest chain of hops found that takes the guest from its lowest site to a site at least 10 Å away, and counts from the lowest site. The search, in r²SCAN, pulled the guest from the low sites in many directions, ran elastic bands between some of them, converged the saddles that mattered, and relaxed to both sides of each. The other methods were run only at the first site and r²SCAN's one or two highest tops, so they can miss their own highest. It's that atom's own barrier, with no field and no other defect. The charge is the whole cell's, and the barrier has no correction for its images. The film's strain energy is that of its atoms as they stand, with the guest taken away, over the untouched film. Its lasting change compares the last site with the first, each emptied and relaxed. Two of the film's atoms count as bonded up to 0.33 Å over their covalent radii's sum, unless both are Si, Ge, B or P and they share two or more N, O or C neighbours. A bond is listed as broken or made only if their distance also changes by over 0.5 Å, and a metal's contacts with metals, Si or Ge aren't listed.", "this_charge's_mean_energy_over_the_stablest_at_mid-gap_eV": {"r²SCAN": 0.0, "HSE06": 0.0}, "mean_barrier_eV": {"r²SCAN": 2.0, "r²SCAN+rVV10": 1.97, "PBEsol": 1.78, "HSE06": 2.05, "DD-PBE0": 2.17}, "methods_spread_percent_of_r²SCAN's": 19, "methods_agree_on_the_cells'_order": true, "rates": {"about": "log₁₀ of the rate a second of such a move, from each method's mean barrier, with an assumed prefactor of 10¹³ a second, no field, and the film and the charge unchanged. An error of 0.2 eV is 1.5 powers of ten at 400 °C.", "100 °C": {"r²SCAN": -14.0, "r²SCAN+rVV10": -13.6, "PBEsol": -11.0, "HSE06": -14.7, "DD-PBE0": -16.3, "r²SCAN's_slowest_and_fastest_cells": [-16.7, -11.9]}, "400 °C": {"r²SCAN": -2.0, "r²SCAN+rVV10": -1.7, "PBEsol": -0.3, "HSE06": -2.3, "DD-PBE0": -3.2, "r²SCAN's_slowest_and_fastest_cells": [-3.4, -0.8]}}, "by_cell": {"cell 1": {"search": "4 paths that a learned potential proposed, 155 pulls (5 of them drawing together atoms of the film that had lost a bond) and 17 bands met 54 sites and 11 converged saddles, in 7,975 force calls, of which the last 3,603 gained little or nothing.", "barrier_eV": {"r²SCAN": 1.96, "r²SCAN+rVV10": 1.93, "PBEsol": 1.79, "HSE06": 2.01, "DD-PBE0": 2.12}, "r²SCAN": {"lowest_site": {"film's_bonds_changed": {"broken": {"C–H": 1}}, "neighbours_Å": "H 1.72, C 2.20", "guest's_Bader_charge_e": 0.73, "cell's_moment_μB": 1.0, "guest's_Hirshfeld_moment_μB": 0.83, "highest_filled_level": {"over_the_film's_valence_edge_eV": 1.95, "share_on_the_guest": 0.69}, "lowest_empty_level": {"over_the_film's_valence_edge_eV": 3.8, "share_on_the_guest": 0.66}, "film's_strain_energy_eV": 4.62, "atoms_within_3.6_Å_of_the_guest_xyz": "H 1.25 -0.09 -1.17; C 1.00 -1.40 1.37; H 0.24 -1.59 2.14; H -2.73 1.81 0.46; Si 2.49 -0.59 2.18; Si 1.41 -3.01 0.55; O 3.24 0.32 1.02; O 0.77 -3.19 -0.94"}, "highest_top": {"distance_from_the_lowest_site_Å": 0.6, "film's_bonds_changed_since_then": "none", "neighbours_Å": "H 1.79", "guest's_Bader_charge_e": 0.25, "cell's_moment_μB": 1.0, "guest's_Hirshfeld_moment_μB": 0.88, "highest_filled_level": {"over_the_film's_valence_edge_eV": 2.5, "share_on_the_guest": 0.5}, "lowest_empty_level": {"over_the_film's_valence_edge_eV": 3.91, "share_on_the_guest": 0.67}, "film's_strain_energy_eV": 1.52, "atoms_within_3.6_Å_of_the_guest_xyz": "H 0.56 -1.67 -0.32; C 1.22 -1.95 0.93; H 0.45 -2.18 1.67; H -2.59 1.32 0.15; Si 2.68 -1.06 1.72; O 3.39 -0.17 0.52; O 1.28 2.54 2.03"}, "hops": [{"top_eV": 1.96, "neighbours_at_the_top_Å": "H 1.79", "next_site_eV": 0.43, "neighbours_there_Å": "none (the nearest is O at 3.49)", "guest_moves_Å": 3.0, "film's_largest_move_Å": 2.1}, {"top_eV": 1.66, "neighbours_at_the_top_Å": "none (the nearest is H at 2.32)", "next_site_eV": 0.55, "neighbours_there_Å": "none (the nearest is H at 2.99)", "guest_moves_Å": 7.1, "film's_largest_move_Å": 0.2}, {"top_eV": 1.86, "neighbours_at_the_top_Å": "H 1.79", "next_site_eV": 0.11, "neighbours_there_Å": "H 1.70, C 2.18", "guest_moves_Å": 2.5, "film's_largest_move_Å": 1.9}], "film's_bonds_changed_at_the_end": {"broken": {"C–H": 1}, "made": {"C–H": 1}}, "lasting_change_in_the_film_eV": 0.0}}, "cell 2": {"search": "5 paths that a learned potential proposed, 313 pulls (6 of them drawing together atoms of the film that had lost a bond) and 19 bands met 74 sites and 31 converged saddles, in 12,371 force calls, of which the last 4,049 gained little or nothing.", "barrier_eV": {"r²SCAN": 2.2, "r²SCAN+rVV10": 2.15, "PBEsol": 1.84, "HSE06": 2.27, "DD-PBE0": 2.39}, "r²SCAN": {"lowest_site": {"film's_bonds_changed": {"broken": {"C–H": 1}}, "neighbours_Å": "H 1.72, C 2.19", "guest's_Bader_charge_e": 0.75, "cell's_moment_μB": 1.0, "guest's_Hirshfeld_moment_μB": 0.82, "highest_filled_level": {"over_the_film's_valence_edge_eV": 1.67, "share_on_the_guest": 0.65}, "lowest_empty_level": {"over_the_film's_valence_edge_eV": 3.54, "share_on_the_guest": 0.62}, "film's_strain_energy_eV": 4.66, "atoms_within_3.6_Å_of_the_guest_xyz": "H -1.56 -0.26 0.69; C 0.77 0.95 1.81; H 0.60 2.02 1.60; H -0.13 -2.71 -1.25; H 2.82 -1.30 0.94; Si -0.30 0.67 3.31; Si 2.64 0.95 1.97; H -1.99 1.99 2.14"}, "highest_top": {"distance_from_the_lowest_site_Å": 10.6, "film's_bonds_changed_since_then": {"made": {"C–H": 1}}, "neighbours_Å": "H 1.78", "guest's_Bader_charge_e": 0.35, "cell's_moment_μB": 1.0, "guest's_Hirshfeld_moment_μB": 0.78, "highest_filled_level": {"over_the_film's_valence_edge_eV": 2.01, "share_on_the_guest": 0.4}, "lowest_empty_level": {"over_the_film's_valence_edge_eV": 3.61, "share_on_the_guest": 0.57}, "film's_strain_energy_eV": 1.8, "atoms_within_3.6_Å_of_the_guest_xyz": "H 0.78 -0.86 1.35; C 2.00 -1.27 0.61; H 0.37 -1.69 -2.37; O -0.54 2.72 0.99; H 2.69 -0.58 1.11; O -2.50 1.64 -0.49; H -1.86 -1.48 1.97; Si 2.51 -1.40 -1.16; H 0.11 0.10 3.18; H -1.10 -3.18 -0.53; Si -2.15 2.51 0.82; C 1.29 -2.27 -2.27; H -2.42 -2.22 -1.14; O 3.01 0.04 -1.75; H -1.95 0.05 -2.93; H -0.42 2.59 -2.44"}, "hops": [{"top_eV": 1.77, "neighbours_at_the_top_Å": "H 1.78", "next_site_eV": 0.63, "neighbours_there_Å": "none (the nearest is H at 2.70)", "guest_moves_Å": 1.6, "film's_largest_move_Å": 2.2, "lesser_sites_passed": 1}, {"top_eV": 1.61, "neighbours_at_the_top_Å": "none (the nearest is H at 2.61)", "next_site_eV": 1.65, "neighbours_there_Å": "O 2.40, O 2.53", "guest_moves_Å": 6.2, "film's_largest_move_Å": 0.8, "lesser_sites_passed": 2}, {"top_eV": 2.2, "neighbours_at_the_top_Å": "H 1.78", "next_site_eV": 0.61, "neighbours_there_Å": "H 1.70, C 2.20", "guest_moves_Å": 4.6, "film's_largest_move_Å": 1.7, "lesser_sites_passed": 3}], "film's_bonds_changed_at_the_end": {"broken": {"C–H": 1}, "made": {"C–H": 1}}, "lasting_change_in_the_film_eV": 0.0}}, "cell 3": {"search": "4 paths that a learned potential proposed, 163 pulls (3 of them drawing together atoms of the film that had lost a bond) and 14 bands met 71 sites and 11 converged saddles, in 7,158 force calls, of which the last 3,588 gained little or nothing.", "barrier_eV": {"r²SCAN": 1.85, "r²SCAN+rVV10": 1.84, "PBEsol": 1.72, "HSE06": 1.87, "DD-PBE0": 2.0}, "r²SCAN": {"lowest_site": {"film's_bonds_changed": {"broken": {"C–H": 1}}, "neighbours_Å": "H 1.72, C 2.16", "guest's_Bader_charge_e": 0.71, "cell's_moment_μB": 1.0, "guest's_Hirshfeld_moment_μB": 0.79, "highest_filled_level": {"over_the_film's_valence_edge_eV": 1.74, "share_on_the_guest": 0.62}, "lowest_empty_level": {"over_the_film's_valence_edge_eV": 3.49, "share_on_the_guest": 0.62}, "film's_strain_energy_eV": 4.67, "atoms_within_3.6_Å_of_the_guest_xyz": "H -0.45 -0.45 -1.59; C 2.08 0.14 -0.54; H 2.55 0.65 0.31; H -1.35 -2.61 -0.16; Si 2.38 1.16 -2.08; Si 3.02 -1.44 -0.82; O 1.46 2.50 -2.05"}, "highest_top": {"distance_from_the_lowest_site_Å": 0.5, "film's_bonds_changed_since_then": "none", "neighbours_Å": "H 1.79", "guest's_Bader_charge_e": 0.23, "cell's_moment_μB": 1.0, "guest's_Hirshfeld_moment_μB": 0.87, "highest_filled_level": {"over_the_film's_valence_edge_eV": 2.28, "share_on_the_guest": 0.46}, "lowest_empty_level": {"over_the_film's_valence_edge_eV": 3.65, "share_on_the_guest": 0.67}, "film's_strain_energy_eV": 1.7, "atoms_within_3.6_Å_of_the_guest_xyz": "H 1.29 -1.23 -0.22; C 2.29 -0.31 -0.73; H 2.74 0.18 0.15; H -1.09 -2.94 -0.40; O 1.65 2.10 -2.24; Si 2.56 0.75 -2.26; O -2.71 0.95 -2.01"}, "hops": [{"top_eV": 1.85, "neighbours_at_the_top_Å": "H 1.79", "next_site_eV": 0.43, "neighbours_there_Å": "none (the nearest is H at 3.42)", "guest_moves_Å": 2.5, "film's_largest_move_Å": 1.7, "lesser_sites_passed": 1}, {"top_eV": 1.73, "neighbours_at_the_top_Å": "none (the nearest is H at 2.63)", "next_site_eV": 1.74, "neighbours_there_Å": "H 2.06", "guest_moves_Å": 8.8, "film's_largest_move_Å": 0.9, "lesser_sites_passed": 1}], "film's_bonds_changed_at_the_end": {"made": {"C–H": 1}}, "lasting_change_in_the_film_eV": 0.0}}}, "doubts": ["Some of these results are doubtful; see the notes after them."], "notes_on_the_results": {"doubts": ["In cell 3 the single points put the barrier far from the search's own, so an electronic state probably differs."]}, "run_times": ["further relaxations at one charge, in r²SCAN at the searches' cutoff, in our DFT code, 3 runs (129 atoms): 2,592 to 3,093 s each on 16 vCPUs (Intel Xeon).", "a stretch of the search for hops, in r²SCAN at the searches' cutoff, in our DFT code, 7 runs (129 atoms): 799 to 1,589 s each on one H100.", "searches for saddles and their ends with a learned potential, and not DFT, 6 runs (129 atoms): 186 to 380 s each on one shared H100.", "saddles from proposed paths, in r²SCAN at the searches' cutoff, in our DFT code, 3 runs (129 atoms): 157 to 237 s each on one H100.", "single points in r²SCAN, with the search for lower states, in our DFT code, 6 runs (128 to 129 atoms): 203 to 1,627 s each on 8 vCPUs (AMD EPYC, AMD EPYC 9755, Intel Xeon, Intel Xeon Platinum 8259CL).", "single points in r²SCAN, then r²SCAN+rVV10, then PBEsol, with the search for lower states, in our DFT code, 8 runs (129 atoms): 137 to 496 s each on 8 vCPUs (AMD EPYC, AMD EPYC 9755, Intel Xeon).", "single points in HSE06, then DD-PBE0, with the search for lower states, in our DFT code, 8 runs (129 atoms): 23 to 38 s each on one H100.", "relaxations of the film with the guest taken out, in r²SCAN at the searches' cutoff, in our DFT code, 3 runs (128 atoms): 245 to 537 s each on 4 vCPUs (AMD EPYC, AMD EPYC 9755, Intel Xeon).", "bands that could complete a lower chain, in r²SCAN at the searches' cutoff, in our DFT code, 2 runs (129 atoms): 74 to 135 s each on one H100."]}